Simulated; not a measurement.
{"formula": "YPdAsO", "space_group": "P4/nmm", "property": "optical response and colour of a metal", "method": {"name": "r²SCAN", "program": "dft", "known_error": "In our tests on 21 metals, its reflectance near 633 nm missed the measured one by 4 percentage points in the median, but by 19 to 28 in copper, TiN and AuAl₂, and in an earlier test by 38 in VN."}, "notes": ["The spectrum is that of independent particles, without local fields or spin–orbit coupling. The free electrons' damping isn't calculated, but taken as 0.1 eV. The transitions between bands are smeared by 0.1 eV, and their lifetimes, which would smooth peaks and dips, are left out.", "A reflectance is a flat surface's at normal incidence, and the colour is that of its mirror reflection in daylight. They and ε are means over polarisations. The film is free-standing and has that mean ε, and the sunlight is AM1.5G. The sphere is far smaller than the wavelength, and a value for a range is a mean over photon energy. The dip is the lowest clear local minimum from 390 to 750 nm, and its place is only rough.", "The lowest plasmon is taken as the first energy at which ε₁ rises through zero with an ε₂ under 2, or under 5 if that zero is sharp. The strongest peak of energy loss can lie far higher."], "values": {"unscreened_plasma_energy_of_free_electrons_eV": 4.03, "least_unscreened_plasma_energy_over_polarisations_eV": 0.62, "polarisation_of_plasmon_and_onset": "across c", "lowest_plasmon_eV": 1.82, "interband_onset_eV": null, "width_of_clear_window_above_plasmon_eV": 0.31, "reflectance_percent": {"450 nm": 33, "550 nm": 27, "633 nm": 14, "650 nm": 13}, "permittivity_at_633_nm": {"ε1": 6.0, "ε2": 1.0}, "dip_in_reflectance": {"wavelength_nm": 660, "reflectance_percent": 12}, "interband_ε2": {"0.5 eV": 12, "0.75 eV": 15, "1 eV": 8.4, "1.25 eV": 2.9, "1.5 eV": 1.2, "2 eV": 0.97, "3 eV": 9.0, "5 eV": 6.3}, "colour_CIELAB": {"L*": 58, "a*": -11, "b*": -11, "C*": 16}, "sunlight_absorbed_by_an_opaque_piece_percent": 54, "daylight_through_a_10_nm_film_percent": 63, "width_of_hyperbolic_range_eV": 1.45, "absorption_of_a_small_sphere_in_water_um2_per_um3": {"400 to 700 nm": 8.5, "700 to 1350 nm": 19}, "mean_interband_ε2_from_800_to_2500_nm": 8.4}, "structure": {"origin_choice": 2, "cell": {"a": 4.081, "c": 8.064}, "sites": [["Y", "2c", 0.25, 0.25, 0.3733], ["Pd", "2a", 0.75, 0.25, 0], ["As", "2c", 0.25, 0.25, 0.8258], ["O", "2b", 0.75, 0.25, 0.5]], "relaxed_in": "r²SCAN", "starting_structure": "a calculated one from the Open Quantum Materials Database"}, "ground_state": {"method": "r²SCAN", "program": "dft", "energy_above_hull_meV_per_atom": 77, "magnetic_order": "none"}, "notes_on_the_results": {"notes": ["The free electrons' plasma energy is 4.03 eV (4.9 across c and 0.6 along c). The plasmon is given for light polarised across c, where the crystal conducts best. With the transitions between bands, the lowest plasmon lies at 1.82 eV, where that polarisation's ε₁ rises through zero and ε₂, with the free electrons' part, is 0.87. By axis, the lowest plasmons are: 1.82 eV across c and 6.25 eV (a zero at 0.11 eV is too damped) along c.", "Up to 8 eV, the mean ε₂ of the transitions between bands has local peaks of 16 at 0.7 eV and 11 at 3.2 eV. For light polarised across c, the ε₂ of the transitions between bands is already over 1 at 0.3 eV, the lowest energy that is looked at, so no onset is given. But it falls under 1 higher up. Counting only energies below 5 eV, it stays there longest from 1.49 eV, and that stretch ends at 2.13 eV. It stays under 1 from the plasmon up to 2.13 eV, which is a clear window of 0.31 eV.", "At 633 nm, by axis, ε is 2.2 + 0.71i across c and 13 + 1.7i along c. Depending on the polarisation, it reflects 5% across c and 33% along c, a contrast of 28 points.", "Between 0.5 and 5 eV, a small sphere of it in water absorbs with its most prominent peak at 1.62 eV, where its cross-section for each volume is 95 μm² per μm³ and ε is −3.4 + 1.2i for the polarisation that absorbs most. The sphere's plasmon needs ε₁ near −3.5 and a small ε₂.", "From 0.3 eV, the lowest energy that is looked at, to 1.75 eV the crystal is hyperbolic: ε₁ is negative for one polarisation and positive for another, and in both larger in size than ε₂. The loss matters least at 1.48 eV, where ε is −6.7 + 1.8i across c and 9.7 + 1.6i along c. Its upper end is set by the negative ε₁, and just beyond it ε is −0.90 + 0.96i across c."]}, "run_times": {"this_property": ["r²SCAN single point with independent-particle optics (8 atoms, 432 k-points, 113 bands, k·p interpolation between the k-points): 56 s on 4 vCPUs (Intel Xeon)."]}}